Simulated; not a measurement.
{"formula": "HoCuPb", "space_group": "P6_3mc", "property": "surface energy and work function", "of": {"face": "(1 0 -1 0)", "termination": "half a plane of Ho, with CuPb at 1.31 Å beneath it as cut"}, "method": {"name": "r²SCAN on a slab", "program": "our DFT code", "known_error": "In our r²SCAN tests, work functions were 0.2 eV too low on average and up to 0.7 (37 faces of 16 crystals), and five elements' mean surface energies within 21% of measurement; compounds' are untested."}, "notes": ["The surface stress is rough: in our test on one face of a metal, it went from 0.8 to 1.9 N/m with the mesh and the thickness.", "The cut leaves half of one plane on each side, and a face that ends in a whole plane can have very different values.", "The cut breaks 18.0 Ho–Cu (2.90 to 3.59 Å), 18.0 Ho–Pb (3.13 to 3.29 Å), 6.0 Cu–Pb (2.73 Å) and 6.0 Ho–Ho (3.67 Å) bonds per nm², for the two new faces together.", "The slab is bare and stoichiometric. A learned potential (PET-OMat) chose its cut and starting positions, from which r²SCAN relaxed it. A reconstruction may have been missed, and no other thickness was tried.", "The values leave out spin–orbit coupling.", "The remaining notes are on the crystal's structure and ground state.", "A real form can lie above another if it is made at high pressure or temperature. DFT can also misrank two forms, as r²SCAN puts rutile above anatase, and hcp Co above bcc.", "Ho is calculated as trivalent, with its 4f electrons held in the core, so their moment and levels are left out. Its PAW file is pslibrary's, regenerated with an added f projector that was set by agreement with VASP.", "The ground state's values with spin–orbit coupling are our DFT code's without it, plus the changes that VASP finds in r²SCAN, since our DFT code can't add it with our PAW files that hold 4f electrons in the core."], "structure": {"cell": {"a": 4.555, "c": 7.335}, "sites": [["Ho", "2a", 0, 0, 0], ["Cu", "2b", "1/3", "2/3", 0.1677], ["Pb", "2b", "1/3", "2/3", 0.7696]], "relaxed_in": "r²SCAN", "starting_structure": "a calculated one from the Materials Project", "slab": {"atoms": 24, "thickness_A": 15.8, "surface_cell": {"a": 4.56, "b": 7.34, "gamma": 90.0}}}, "values": {"surface_energy_J_per_m2": 1.44, "work_function_eV": 2.7, "tensile_surface_stress_averaged_over_directions_N_per_m": -0.2, "outer_atoms_move_out_from_slab_middle_A": {"Ho": -0.53}}, "ground_state": {"method": "r²SCAN", "program": "our DFT code", "energy_above_hull_meV_per_atom": 28, "magnetic_order_without_4f_moments": "none"}, "notes_on_the_results": {"notes": ["Another cut of this face gives 1.43 J/m².", "The remaining notes are on the crystal's structure and ground state.", "The crystal lies 28 meV per atom above another structure of this formula, one built by analogy with a form of HoAuPb, in space group F-43m."]}, "run_times": {"this_property": ["The learned potential PET-OMat, first guess at the structure, which DFT may not use (6 atoms): 7 s on 4 vCPUs (AMD EPYC).", "The learned potential PET-OMat, screening and relaxations of candidate slabs, 3 runs (at most 112 atoms): from 27 s (1 face) to 2.1 min (12 faces) on 16 vCPUs, summing to 3.5 min.", "Our DFT code, r²SCAN relaxation in a fixed cell, 6 runs (cell with vacuum): from 15 s (12 atoms, 64 k-points, 5 steps) to 4.8 min (60 atoms, 16 k-points, 6 steps) on 16 vCPUs (AMD EPYC), summing to 9.3 min.", "Our DFT code, r²SCAN single point, 7 runs: from 31 s (12 atoms, 756 k-points) to 5.1 min (60 atoms, 36 k-points, cell with vacuum) on 16 vCPUs (AMD EPYC), summing to 12 min.", "Our DFT code, r²SCAN single point, 4 runs: from 26 s (6 atoms, 1,296 k-points) to 3.4 min (6 atoms, 1,800 k-points) on 4 vCPUs (AMD EPYC), summing to 6.8 min.", "Together these used 7.0 vCPU-hours.", "These runs were for 6 cuts of its faces together."]}}